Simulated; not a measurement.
{"formula": "Sr2MnNi3As4", "space_group": "P-4m2", "property": "plasma frequency and Fermi velocity", "method": {"name": "r²SCAN", "program": "The DFT code and BoltzTraP2 26.3.1", "known_error": "In our tests on 28 metals, its plasma frequencies missed the measured ones by 13% in the median and were mostly too high, most of all in the magnets Fe and FeSn, at 1.7 and 2.6 times the measured."}, "notes": ["BoltzTraP2 interpolated the bands from 720 irreducible k-points. The sums over the Fermi surface are at 300 K, without spin–orbit coupling. The plasma frequency is Drude's, unscreened. All electrons are taken to have one mean free path λ, which isn't calculated. Correlations that make electrons heavier are left out.", "These are the figures of the magnetic order that is given, and can change much with that order.", "The remaining notes are on the crystal's structure and ground state.", "r²SCAN can give a metal moments that are too large, or that the real one lacks, and can choose the wrong order."], "values": {"plasma_frequency_eV": 3.19, "rms_fermi_velocity_1e5_m_per_s": 4.65, "resistivity_times_mean_free_path_1e-16_ohm_m2": 24.8, "lowest_plasma_frequency_eV": 2.16, "highest_plasma_frequency_eV": 3.59, "resistivity_times_mean_free_path_along_best_axis_1e-16_ohm_m2": 19.7, "resistivity_times_mean_free_path_along_worst_axis_1e-16_ohm_m2": 51.1, "spin_polarisation_of_current_percent": 30}, "structure": {"cell": {"a": 4.246, "c": 9.937}, "sites": [["Sr", "2g", 0, 0.5, 0.2588], ["Mn", "1a", 0, 0, 0], ["Ni", "1b", 0.5, 0.5, 0], ["Ni", "2g", 0, 0.5, 0.6111], ["As", "1c", 0.5, 0.5, 0.5], ["As", "1d", 0, 0, 0.5], ["As", "2g", 0, 0.5, 0.8613]], "relaxed_in": "r²SCAN", "starting_structure": "a calculated one from the Alexandria database"}, "ground_state": {"method": "r²SCAN", "program": "dft", "energy_above_hull_meV_per_atom": 38, "magnetic_order": "ferromagnetic"}, "notes_on_the_results": {"notes": ["The plasma frequency is 3.59 eV in the ab plane and 2.16 along c, with a root mean square of 3.19.", "The resistivity times λ is 19.7 × 10⁻¹⁶ Ω m² in the ab plane and 51.1 along c, with a harmonic mean of 24.8.", "The mean plasma frequency is 2.57 eV for the majority spin and 1.88 eV for the minority spin, which add in squares. In these sums the two spins have 0.19 and 0.13 states per eV and atom, with root-mean-square velocities of 4.90 and 4.26 × 10⁵ m/s. With one relaxation time, the current's spin polarisation is 30%, in favour of the majority spin."]}, "run_times": {"this_property": ["r²SCAN single point with band energies, 8 runs (10 atoms, 512 k-points, spin-polarised): from 18 s (bands at 50 k-points) to 85 s (bands at 360 k-points) on 16 vCPUs, summing to 6.6 min.", "BoltzTraP2, band interpolation and Boltzmann transport, 4 runs (10 atoms): from 5 s (10 bands, 50 irreducible k-points) to 8 s (12 bands, 720 irreducible k-points) on 4 vCPUs (AMD EPYC), summing to 24 s.", "Together these used 1.8 vCPU-hours."]}}